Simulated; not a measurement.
{"title": "Selective deposition: a molecule's loss from a full layer of tBuCOOH [pivalic acid] on amorphous HfO₂ with 6.7 OH per nm², by heat", "notation": "A star marks what is bound to the surface. Where an atom or a bond is called the face's, it may be the layer's.", "scope": "Only a few sorts of loss were searched, and “the by-product” is whatever leaves the layer. The molecule's going back as it came isn't among them. A step that takes a proton of the face's was tried only for a molecule with one nearby. No other isomer of what leaves was searched.", "series": [{"series": "Selective deposition: a molecule's loss from a layer of tBuCOOH [pivalic acid] on each surface, by heat", "what_changes": "the surface"}, {"series": "Selective deposition: a molecule's loss from a layer of each inhibitor on amorphous HfO₂ with 6.7 OH per nm², by heat", "what_changes": "the inhibitor"}], "method": {"slab": "The slab was cut from a glass that the learned potential PET-MAD-S 1.6 quenched from the melt, and that r²SCAN+rVV10 relaxed to zero stress. Its lower part is held, and carries three split water molecules. That potential placed the water, and annealed the slab, and r²SCAN+rVV10 then chose among several forms. It carries a layer of C₅H₉O₂ from tBuCOOH, held by O–Hf and C–Hf bonds, in place of some of the face's OH (tBuCOOH + OH* → C₅H₉O₂* + H₂O), with 4 in the cell, or 3.3 per nm². Learned potentials proposed that packing, and it's full by our own criterion. For each sort of loss up to three molecules were tried, from the half that the potential finds better held (or the nearest pairs, for a disulfide), and the easiest is given. A weaker one may go sooner, and the last ones later. For this record DFT relaxed all but the 49 held atoms of the slab's 161 (Hf₂₈C₂₀H₄₆O₆₇), in a periodic cell of 11.05 by 10.82 Å at 92° (1.19 nm²) that is 32.5 Å high.", "dft": "Plane-wave PAW DFT, with a cutoff of 540 eV (around which the plane waves fade out), the Γ point alone, Gaussian smearing of 0.01 eV and a dipole correction. Each gas is one molecule in a box, at the same cutoff. Structures were converged on r²SCAN+rVV10's own forces, to 0.03 eV/Å unless a doubt says otherwise, by our optimiser, in which a learned potential only chooses the next point. Each energy is then a single point with a search for lower electronic states, magnetic ones included. The values in HSE06-D3(BJ), optB88-vdW, rev-vdW-DF2 and ωB97M-V are such single points on r²SCAN+rVV10's structures, and not those methods' own minima or saddles.", "search_for_reactions": "The sorts of reaction were chosen by rule, from the molecule's groups and the face's sites. Each was searched with the potential PET-MAD (PET-MAD-S 1.6, learned from r²SCAN without spin), with D3(BJ) added, from many conformers at a few sites of each kind, by climbing from half-made bonds and by driving them. DFT followed the likeliest paths of the likeliest sorts, going by their tops and by how firmly their products are held. A product is its own path's, where one was joined, and a lower one may lie at another site. No barrier was searched for between the layer and a path's own start. A lower path, or another reaction altogether, may exist.", "warnings": "The optimiser's points go through the program's interface for dynamics, which can warn of a trajectory's energy whenever the search jumps to an unrelated structure. A real change of electronic state at a given structure shows against its single point, and is then listed as a doubt.", "states": "All of these are r²SCAN+rVV10's, unless a key names another method. An atom's number is its place in the cell, and a bonded neighbour is any atom within about 1.3 times the sum of the covalent radii, which at a saddle can be a mere contact. A slab's gap and edges are those of the whole thin slab at its k-points, surface states and underside included, so they aren't the material's own. The dipole is the whole cell's, and is positive where its positive end is on top. Positions are those of the molecule and the atoms that hold it, with the vacuum along +z."}, "known_errors": ["This method's transition states missed our check against measurements: r²SCAN+rVV10 put 18 of 19, mostly of small molecules on silicon and metals, lower against the gas than experiments do, and was off by 0.38 eV on average (76% of their mean size, or 3.7 decades in a rate at 250 °C), and rev-vdW-DF2 by 0.30 eV (59%). A second check judged r²SCAN+rVV10's mean errors by pass marks that we fixed beforehand. Its measurements are mostly of small molecules, and its desorptions mostly of weakly bound ones, near 200 K. The 55 free-energy barriers to desorption from metals were 22% off, mostly too high, which passes, but is no better than guessing one value for all (rev-vdW-DF2 was 30% off, mostly too low, and misses). Without Au and Ag r²SCAN+rVV10's error is 32%, which would miss. The 31 on bare oxides and graphite were 18% off, which passes (rev-vdW-DF2 was 29% off, and misses). The 20 prefactors of desorption were 1.5 decades off, mostly too high, which only just passes, but is no better than guessing one value for all. The 16 free-energy barriers to a first reaction on metals were 26% off, mostly too low, which misses (rev-vdW-DF2 was 26% off, mostly too low, and misses). The 14 free-energy barriers to a layer's decomposition on metals were 51% off, mostly too high, which misses, and is no better than guessing one value for all (rev-vdW-DF2 was 50% off, and misses). The worst was four times too high, in a perfect layer that left its fragments no free site, and 3 more layers gave no value. The 10 chances that a precursor reacts at a collision were 4.2 decades off, too high in 8, which misses, and is no better than guessing one value for all (rev-vdW-DF2 was 4.0 decades off, too high in 8, and misses). About half of those references are our estimates from the dose that saturates a face, whereas the calculation is for its best site. The 12 chances that H₂ or CH₄ reacts at a collision with a metal were 1.6 decades off, too high in 12, which passes (rev-vdW-DF2 was 1.0 decades off, too high in 10, and passes). The 43 full layers' densities were 27% off, which misses. On metals the outcome was right for 42 of 43 molecules that react on heating, and 18 of 27 that leave whole, which misses. Another 5 of its slowest cases hadn't ended. No rate was checked for a precursor of Mo, Ru or Hf, on a native oxide, or for any precursor on a layer.", "Outside the rates, energies are electronic ones, extrapolated to no smearing, with no zero-point, thermal or entropy terms and no spin–orbit coupling. They hold for this slab and coverage, and the slab's size wasn't varied for this case.", "The layer is one small, perfect patch, and its neighbours' rearranging adds noise to every energy. A molecule beside a gap, a step or an earlier loss may go much sooner. One that has made further bonds to the face or to its neighbours, which this layer leaves out, may go much later.", "These are calculated steps on ideal slabs, and no forecast of whether or where a film grows, even where the methods agree. A rule that we built on such steps called 22 of 50 published cases of selective deposition rightly (44%), where always saying “no selectivity” gets 25."], "doubts": ["This is one patch of 1.2 nm² of one glass, whose sites differ from each other and from other patches'."], "reactions": [{"sort": "leaving with a proton of the face's", "equation": "C₅H₉O₂* + H* → tBuCOOH", "outcome": "DFT joined no sound path from the reactants to the product. Nor did it find a saddle near the proposed top.", "doubts": ["Some of these results are doubtful; see the notes after them."], "values": [{"quantity": "energy of the constrained top, from the surface before it", "eV": {"r²SCAN+rVV10": 0.87, "HSE06-D3(BJ)": 0.79, "optB88-vdW": 0.78, "rev-vdW-DF2": 0.74, "ωB97M-V": 0.95}, "agreement": "The slab's 5 methods with dispersion agree on the sign, and span 0.21 eV, or 24% of r²SCAN+rVV10's value."}, {"quantity": "reaction energy with the by-product in the gas, from the surface before it", "eV": {"r²SCAN+rVV10": 2.52, "HSE06-D3(BJ)": 2.42, "optB88-vdW": 2.46, "rev-vdW-DF2": 2.09, "ωB97M-V": 2.68}, "agreement": "The slab's 5 methods with dispersion agree on the sign, and span 0.59 eV, or 23% of r²SCAN+rVV10's value."}], "states": [{"state": "the constrained top", "lengths_Å": {"H95–O103": 0.99, "O94–H95": 1.81, "C102–Hf55": 3.19, "O103–Hf55": 3.49, "O104–Hf55": 2.24}, "bonded_neighbours_Å": {"Hf55": "O80 1.95, O94 2.02, O72 2.09, O92 2.13, O70 2.14, O104 2.24", "O94": "Hf55 2.02, Hf78 2.10, Hf74 2.52", "H95": "O103 0.99", "C102": "O104 1.24, O103 1.31, C99 1.51", "O103": "H95 0.99, C102 1.31", "O104": "C102 1.24, Hf55 2.24"}, "bader_charges_e": {"Hf55": 2.71, "O94": -1.34, "H95": 0.65, "C102": 1.64, "O103": -1.22, "O104": -1.28}, "gap_eV": {"r²SCAN+rVV10": 3.33, "HSE06-D3(BJ)": 4.45}, "dipole_e_Å": 1.22}, {"state": "the surface after the step", "is": "a minimum", "bonded_neighbours_Å": {"Hf64": "O57 2.05, O58 2.05, O46 2.13, O75 2.16, O81 2.18, O68 2.18", "Hf74": "O51 1.97, O66 1.99, O58 2.11, O94 2.15, O136 2.16, O72 2.17", "O94": "Hf55 2.09, Hf78 2.10, Hf74 2.15"}, "bader_charges_e": {"Hf64": 2.69, "Hf74": 2.72, "O94": -1.32}, "gap_eV": {"r²SCAN+rVV10": 3.98, "HSE06-D3(BJ)": 5.11}, "band_edges_from_the_vacuum_eV": {"r²SCAN+rVV10": {"highest_filled": -5.47, "lowest_empty": -1.49}, "HSE06-D3(BJ)": {"highest_filled": -6.13, "lowest_empty": -1.02}}, "dipole_e_Å": 0.69, "other_bonds_since_the_reactants": "Hf73–C134 and Hf73–O136 parted"}], "positions_Å": {"the constrained top": "Hf55 4.12 5.06 16.80; Hf64 2.26 10.08 14.73; O70 5.50 6.50 16.00; O72 5.59 3.59 16.96; Hf74 4.76 1.85 15.93; Hf78 1.91 3.34 15.10; O80 3.24 5.33 15.07; O92 2.80 6.67 17.25; O94 3.00 3.38 16.89; H95 2.56 3.52 18.65; C99 3.50 5.05 21.35; C102 3.43 4.66 19.89; O103 2.51 3.77 19.61; O104 4.17 5.15 19.03; C114 2.87 0.39 20.24; C115 2.29 -0.27 19.00; C116 0.98 0.43 18.59; C117 2.00 -1.75 19.25; C118 3.19 -0.10 17.77; O119 3.12 -0.95 16.86; O120 3.88 0.96 17.69; H121 3.09 1.44 20.07; H122 3.78 -0.10 20.57; H123 2.13 0.32 21.05; H124 0.28 0.38 19.43; H125 1.15 1.48 18.34; H126 0.52 -0.05 17.72; H127 2.92 -2.28 19.54; H128 1.29 -1.84 20.08; H129 1.57 -2.21 18.37", "the surface after the step": "Hf55 4.06 4.98 17.09; Hf74 4.70 1.93 15.94; Hf78 1.95 3.35 15.10; O94 3.14 3.13 16.81; C99 4.03 5.51 21.19; C102 4.14 5.34 19.68; O103 3.23 4.66 19.09; O104 5.05 5.87 18.98"}, "notes_on_the_results": {"doubts": ["Its top is no saddle, but a structure on the way that stands in for one, so it's rough."]}}], "other_sorts_that_were_searched": [{"sort": "loss of its tail with a proton of the face's", "equation": "C₅H₉O₂* + H* → C₄H₁₀ + CO₂*", "outcome": "The potential ranked it behind those above, so DFT didn't follow it."}], "run_times": ["r²SCAN+rVV10 relaxation, with the learned potential PET-MAD choosing the steps, 2 runs (144 to 161 atoms): 72 to 80 s each on 16 vCPUs (AMD EPYC, Intel Xeon).", "r²SCAN+rVV10 single point, with a search for lower electronic states, 4 runs (144 to 161 atoms): 120 to 322 s each on 16 vCPUs (AMD EPYC, Intel Xeon).", "search for the step's paths with the learned potential PET-MAD and D3(BJ), 2 runs (161 atoms): 4,402 to 8,061 s each on 32 vCPUs (AMD EPYC).", "r²SCAN+rVV10 search for saddles and their ends in the DFT code, with the learned potential PET-MAD choosing the steps (161 atoms): 2,277 s on 16 vCPUs (AMD EPYC).", "search for the lowest product with the learned potential PET-MAD and D3(BJ) (161 atoms): 505 s on 32 vCPUs (AMD EPYC).", "r²SCAN+rVV10 relaxation of a molecule in the DFT code, with the learned potential PET-MAD choosing the steps (17 atoms): 96 s on 8 vCPUs (Intel Xeon).", "r²SCAN+rVV10 single point of a molecule in the DFT code, with a search for lower electronic states (17 atoms): 25 s on 8 vCPUs (AMD EPYC).", "r²SCAN+rVV10 search near a path's top in the DFT code, with the learned potential PET-MAD choosing the steps (161 atoms): 136 s on 16 vCPUs (AMD EPYC).", "rev-vdW-DF2 single point, with a search for lower electronic states, 3 runs (144 to 161 atoms): 62 to 130 s each on 16 vCPUs (AMD EPYC, Intel Xeon).", "optB88-vdW single point, with a search for lower electronic states, 3 runs (144 to 161 atoms): 58 to 152 s each on 16 vCPUs (AMD EPYC, Intel Xeon).", "HSE06-D3(BJ) single point, with a search for lower electronic states, 3 runs (144 to 161 atoms): 773 to 1,099 s each on 16 vCPUs (Intel Xeon).", "ωB97M-V single point, with a search for lower electronic states, 3 runs (144 to 161 atoms): 1,684 to 4,870 s each on 16 vCPUs (AMD EPYC, Intel Xeon).", "rev-vdW-DF2 single point of a molecule in the DFT code, with a search for lower electronic states (17 atoms): 64 s on 8 vCPUs (Intel Xeon).", "optB88-vdW single point of a molecule in the DFT code, with a search for lower electronic states (17 atoms): 73 s on 8 vCPUs (Intel Xeon).", "HSE06-D3(BJ) single point of a molecule in the DFT code, with a search for lower electronic states (17 atoms): 93 s on 8 vCPUs (Intel Xeon).", "ωB97M-V single point of a molecule in the DFT code, with a search for lower electronic states (17 atoms): 353 s on 8 vCPUs (Intel Xeon).", "r²SCAN+rVV10 force constants by finite differences in the DFT code, 3 runs (144 to 161 atoms): 104 to 2,146 s each on 16 vCPUs (AMD EPYC, Intel Xeon).", "r²SCAN+rVV10 force constants by finite differences in the DFT code (17 atoms): 559 s on 8 vCPUs (AMD EPYC)."]}